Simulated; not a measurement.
{"formula": "YCoC2", "space_group": "Amm2", "property": "phonon-limited electrical resistivity", "method": {"name": "Harmonic phonons and their coupling to the electrons by linear response in r²SCAN, without spin–orbit coupling, and then the Boltzmann equation, whose result our own script scales to the converged plasma energy", "program": "dft", "known_error": "In our tests it gave 0.35 to 1.6 times the measured resistivities of 37 compounds, and typically 0.85 times."}, "notes": ["The mesh of phonons stands for a supercell 11 Å wide. The electrons' smearing of 0.4 eV, with which the phonons were calculated, can hide a weak charge-density wave. For the sums over the Fermi surface, the phonons and their coupling were interpolated onto a much denser mesh.", "The resistivity that is given without an axis is the inverse of the conductivity's mean over directions, the mean free path is a mean too, and the plasma energy a root mean square.", "The mean free path isn't scaled to the converged plasma energy, and its convergence with the mesh for the Fermi surface wasn't checked. With an eighth of the points on the mesh for the Fermi surface, the resistivity comes out within 1%, and the wire's differs by under 1%. The full mesh's density of states is within 3% of the converged one. The phonons' own mesh wasn't refined. At q = (0, 0, 1), q = (0, 0.5, 0.5), q = (0.5, 0, 1) and q = (0.5, 0.5, 0.5) in the reciprocal axes of the cell that is given, where a distortion would double the primitive cell, the phonons are merely interpolated, so an instability there could be missed.", "In our tests on 20 superconductors, λ in r²SCAN was typically 1.5 times the value inferred from experiment.", "The remaining notes are on the crystal's structure and ground state.", "The crystal lies 5 meV per atom above another structure of this formula, one built by analogy with a form of SmCoC₂, in space group Cc.", "r²SCAN puts the magnetic metals Cr, Fe and Co too low in energy beside many of their compounds, so one that has been made can seem unstable, most of all where that element is among its competing phases."], "caution": "Some of these results are doubtful; see the notes after them.", "values": {"resistivity_300K_microohm_cm": 58, "resistivity_by_axis_300K_microohm_cm": {"a": 49, "b": 75, "c": 57}, "resistivity_rise_300K_percent_per_K": 0.45, "resistivity_77K_microohm_cm": 4.6, "resistivity_of_8nm_wire_along_best_of_three_axes_300K_microohm_cm": 72, "current_weighted_mean_free_path_300K_nm": 5.3, "drude_lifetime_300K_fs": 19, "electronic_thermal_conductivity_by_wiedemann_franz_300K_W_per_m_K": 13, "plasma_energy_eV": 2.1, "plasma_energy_by_axis_eV": {"a": 2.3, "b": 1.9, "c": 2.1}, "root_mean_square_fermi_speed_1e6_m_per_s": 0.25, "states_of_both_spins_at_fermi_level_per_eV_per_atom": 0.33, "electron_phonon_coupling_lambda": 0.26, "transport_electron_phonon_coupling": 0.27, "phonon_energy_below_which_half_of_the_transport_coupling_lies_meV": 31, "phonon_energy_below_which_half_of_the_resistivity_at_77K_lies_meV": 21}, "structure": {"cell": {"a": 3.582, "b": 4.473, "c": 5.958}, "sites": [["Y", "2a", 0, 0, 0], ["Co", "2b", 0.5, 0, 0.3847], ["C", "4e", 0.5, 0.1538, 0.6932]], "relaxed_in": "r²SCAN", "starting_structure": "a calculated one from the Materials Project"}, "ground_state": {"method": "r²SCAN", "program": "dft", "energy_above_hull_meV_per_atom": 5, "magnetic_order": "none"}, "notes_on_the_results": {"notes": ["The density of states is averaged over much less than 0.1 eV, and a mean over that range differs from it.", "In μΩ cm, the resistivity is 1207 times the transport coupling, λ_tr, over the square of the plasma energy in eV, times 0.81 for how fully 300 K excites the phonons, and times 0.98 for the rest: the current favours the states that scatter least, and the bands change within kT of the Fermi level. The rise with temperature and the value at 77 K are by Ziman's formula, which at 77 K lay 10 to 80% above the full Boltzmann equation in our tests.", "The wire is a square one along a, the best of three directions at right angles, whose walls scatter every electron diffusely. Wires in other directions may differ: in our two tests on cubic metals, they gave up to 7% more in NiAl, and about twice as much in ReO₃."]}, "run_times": {"this_property": ["r²SCAN single point (4 atoms, 180 k-points): 4 s on 4 vCPUs (AMD EPYC).", "r²SCAN relaxation (4 atoms, 800 k-points, 2 steps): 7 s on 4 vCPUs (AMD EPYC).", "r²SCAN relaxation (4 atoms, 4,500 k-points, 3 steps): 16 s on 16 vCPUs (AMD EPYC).", "r²SCAN DFPT electron–phonon coupling with its ground state, Boltzmann resistivity and Eliashberg equations (4 atoms, 972 k-points, 36-point q-mesh, 18,432-point fine k- and q-mesh): 8.0 min on 60 vCPUs (Intel Xeon).", "Together these used 8.1 vCPU-hours."]}}